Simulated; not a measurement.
{"formula": "IrAs2", "space_group": "P2_1/c", "property": "relaxed structure and ground state", "method": {"name": "vdW-DF-cx", "program": "VASP 6.6.1", "in_general": "The crystal is relaxed with density functional theory in VASP, a plane-wave PAW code, using vdW-DF-cx, a nonlocal van der Waals functional, with spin. DFT starts from a learned potential's guess (PET-MAD or PET-OMat) where that lies near the starting structure, and from the starting structure too where the guess goes far. A few collinear magnetic orders are tried wherever a moment survives, and the relaxation keeps the starting symmetry unless such an order lowers it. All this is at 0 K, for perfectly ordered crystals, without zero-point energy, spin–orbit coupling or a Hubbard U. VASP gives the energies, forces and stresses, and our own optimiser moves the atoms and the cell, with the stress corrected for the finite cutoff."}, "structure": {"cell": {"a": 6.071, "b": 6.089, "c": 6.183, "beta": 113.21}, "sites": [["Ir", "4e", 0.2274, -0.0001, 0.2071], ["As", "4e", 0.162, 0.1296, 0.8145], ["As", "4e", 0.3455, 0.6274, 0.1245]], "relaxed_in": "vdW-DF-cx", "starting_structure": "a measured one from the Crystallography Open Database", "before_relaxation": {"space_group": "P2_1/c", "cell": {"a": 6.055, "b": 6.072, "c": 6.159, "beta": 113.2}, "sites": [["Ir", "4e", 0.218, 0, 0.207], ["As", "4e", 0.162, 0.134, 0.818], ["As", "4e", 0.349, 0.625, 0.13]]}}, "values": {"volume_Å3_per_atom": 17.51, "density_g_per_cm3": 10.81, "formation_energy_eV_per_atom": -0.467, "band_gap_eV": 0.85, "least_direct_gap_eV": 0.98, "magnetic_order": "none"}, "measured": ["Measured at an unlisted temperature: a = 6.055 Å, b = 6.072 Å, c = 6.159 Å and β = 113.20° (Acta Chemica Scandinavica, 1971; COD 9009907). The relaxed volume is 0.9% larger. In the measured cell, the relaxed fractional coordinates put every atom within 0.06 Å of its measured place."], "notes_on_the_results": {"notes": ["Relaxed IrAs₂: space group P2_1/c, 12 atoms in the primitive cell, 17.51 Å³ per atom, 10.81 g/cm³", "Neighbours: Ir has 6 As at 2.43 to 2.51 Å and 1 Ir at 2.93 Å [IrAs₆ octahedron, angles 80 to 106°]. As1 has 3 Ir (2 at 2.43 and 1 at 2.45 Å) and 1 As at 2.47 Å. As2 has 1 As at 2.47 Å and 3 Ir (1 at 2.49 and 2 at 2.51 Å).", "Formation energy: −0.467 eV per atom, from fcc Ir (space group Fm-3m) and grey As (space group R-3m).", "Magnetism: no moments survive from a start with parallel spins.", "Band gap (vdW-DF-cx): 0.85 eV, indirect, from the zone-boundary point k = (0.5, 0, 0) to Γ. The least direct gap is 0.98 eV, at a point near k = (0.42, 0.48, −0.55). Here k is in the reciprocal axes of the conventional cell."]}, "run_times": {"this_calculation": ["VASP, vdW-DF-cx single point, 3 runs (12 atoms): from 68 s (3×3×3 k-mesh, spin-polarised, light settings) to 3.2 min (128 k-points) on 16 vCPUs (AMD EPYC), summing to 6.7 min.", "The learned potential PET-OMat, finite-difference Hessian to precondition DFT's relaxation (12 atoms): 10 s on 4 vCPUs (AMD EPYC).", "VASP, vdW-DF-cx relaxation (12 atoms, 48 k-points, 3 steps): 4.5 min on 16 vCPUs (Intel Xeon).", "VASP, vdW-DF-cx single point with band energies (12 atoms, 96 k-points, bands at 364 k-points): 10 min on 16 vCPUs (AMD EPYC).", "Together these used 5.7 vCPU-hours."]}}